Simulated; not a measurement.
{"formula": "MgIn4Ga4", "space_group": "I4/mmm", "property": "relaxed structure and formation energy", "method": {"name": "r²SCAN", "program": "dft", "known_error": "On alloys and other crystals with few anions or none in our tests, it missed measured formation enthalpies by 0.05 eV per atom and volumes by 1.5% on average. Its competing phases and elements may have used any of our builds. Put on one zero, their energies agreed within 0.13 meV per atom in nine of ten, but about one magnetic run in fifty ended in another state."}, "notes": ["A learned potential took the relaxation's first steps, and DFT finished it. No distortion of lower symmetry was looked for, except any that an order of spins or orbitals brings, so the crystal may be unstable against one.", "The hull is built from a list of measured and predicted phases of these elements, in the same method. Most of those were relaxed by a learned potential and then loosely by DFT, which in a few left the potential's cell as it was.", "The states at the Fermi level are averaged over about 0.1 eV.", "The formation energy is relative to hcp Mg, tetragonal In and α-Ga.", "Our list of phases has no other structure of this formula, so none was compared."], "structure": {"cell": {"a": 9.308, "c": 4.539}, "sites": [["Mg", "2a", 0, 0, 0], ["In", "8h", 0.3308, 0.3308, 0], ["Ga", "8i", 0.3449, 0, 0]], "relaxed_in": "r²SCAN", "before_relaxation": {"source": "a calculated one from the Alexandria database", "space_group": "I4/mmm", "cell": {"a": 9.102, "c": 4.98}, "sites": [["Mg", "2a", 0, 0, 0], ["In", "8h", 0.3298, 0.3298, 0], ["Ga", "8i", 0.3449, 0, 0]]}}, "values": {"formation_energy_eV_per_atom": 0.063, "energy_above_hull_meV_per_atom": 116, "cohesive_energy_eV_per_atom": 2.46, "band_gap_eV": 0.0, "states_at_fermi_level_per_eV_per_atom": 0.36, "unenhanced_sommerfeld_coefficient_mJ_per_K2_per_mol_of_atoms": 0.85, "density_g_per_cm3": 6.44, "volume_Å3_per_atom": 21.85, "magnetic_order": "none", "dimensions_of_bonding": 3, "is_polar": false, "nearest_neighbours_Å": {"Ga–Ga": 2.89, "In–Ga": 3.08, "Mg–In": 3.18}, "neighbours": {"Mg": "8 In at 3.18 Å and 4 Ga at 3.21 Å [cuboctahedron]", "In": "6 Ga (2 at 3.08 and 4 at 3.21 Å), 4 In (2 at 3.11 and 2 at 3.15 Å) and 2 Mg at 3.18 Å [cuboctahedron]", "Ga": "5 Ga (1 at 2.89 and 4 at 3.05 Å), 6 In (2 at 3.08 and 4 at 3.21 Å) and 1 Mg at 3.21 Å [cuboctahedron]"}, "lowest_mixture_of_other_formulas": [{"formula": "In", "share_of_atoms": 0.444}, {"formula": "Mg2Ga5", "space_group": "I4/mmm", "share_of_atoms": 0.389, "formation_energy_eV_per_atom": -0.137, "structure_is_from": "the Materials Project"}, {"formula": "Ga", "share_of_atoms": 0.167}], "energy_above_that_mixture_meV_per_atom": 116}, "notes_on_the_results": {"notes": ["No moments survive from a start with parallel spins."]}, "run_times": {"relaxation_and_ground_state": ["The learned potential PET-MAD, first guess at the structure, which DFT may not use (9 atoms): 17 s on 4 vCPUs (AMD EPYC).", "r²SCAN single point, 4 runs (9 atoms): from 8 s (160 k-points, light settings) to 16 s (648 k-points) on 4 vCPUs (AMD EPYC), summing to 46 s.", "r²SCAN relaxation (9 atoms, 180 k-points, 6 steps): 21 s on 4 vCPUs (AMD EPYC).", "r²SCAN single point with band energies (9 atoms, 320 k-points, bands at 129 k-points): 11 s on 16 vCPUs (AMD EPYC).", "Together these used 8.5 vCPU-minutes."]}}